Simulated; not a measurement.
{"formula": "KScPuCl6", "space_group": "P-31c", "property": "Bader charges", "method": {"name": "r²SCAN+U (U = 1 eV on Pu), with Bader's analysis of the density", "program": "our DFT code", "known_error": "In our tests on over 100 crystals, our DFT code's and VASP's mean charges of an element differed by 0.01 e in the median, and by about 0.3 e at most, in perchlorates, where our DFT code's match a calculation with all the electrons."}, "notes": ["A Bader charge is not an oxidation state: in a salt it's usually smaller, and in an alloy it also counts how the atoms share the space.", "Our own script averages the atoms' charges, and gives any maximum of the density on a bond between two like atoms of a non-metal or metalloid to those atoms.", "The values leave out spin–orbit coupling.", "The remaining notes are on the crystal's structure and ground state.", "The ground state's two gaps alone don't show whether spin–orbit coupling has inverted the bands.", "With spin–orbit coupling a gap in r²SCAN+U is usually too narrow, unless the bands are inverted, so it needn't be nearer the real one than the gap without.", "r²SCAN+U can choose the wrong magnetic order, or give one to a crystal that really has none."], "caution": "The crystal's structure or ground state is in some doubt; see the notes after the results.", "structure": {"cell": {"a": 7.022, "c": 13.131}, "sites": [["K", "2b", 0, 0, 0], ["Sc", "2c", "1/3", "2/3", 0.25], ["Pu", "2d", "2/3", "1/3", 0.25], ["Cl", "12i", 0.0346, 0.3806, 0.1387]], "relaxed_in": "r²SCAN+U (U = 1 eV on Pu)", "starting_structure": "a calculated one from the Alexandria database"}, "values": {"mean_charges_e": {"K": 0.88, "Sc": 1.96, "Pu": 1.7, "Cl": -0.76}, "mean_basin_volumes_Å3": {"K": 22.4, "Sc": 10.1, "Pu": 23.7, "Cl": 35.5}}, "ground_state": {"method": "r²SCAN+U", "program": "our DFT code", "energy_above_hull_meV_per_atom": 18, "magnetic_order": "ferromagnetic", "kind_of_order_is_decided_in_this_method": false}, "notes_on_the_results": {"notes": ["The basins leave out 4% of the cell, where the density is under 0.001 electrons per bohr³.", "The remaining notes are on the crystal's structure and ground state.", "The ground state's moments on plutonium are the spins alone, without the orbital moments that spin–orbit coupling brings. The real moments on plutonium, and their order, may be quite different, or they may vanish.", "The magnetic order is undecided, since the lowest states are too close to rank with confidence.", "In its magnetic order, a distortion strains the crystal by up to 0.3% and shifts atoms by up to 0.02 Å, which is averaged out in the structure that is given."]}, "run_times": {"this_property": ["Our DFT code, r²SCAN+U single point with Bader charges (18 atoms, 75 k-points, spin-polarised): 97 s on 16 vCPUs (Intel Xeon)."]}}